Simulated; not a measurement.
{"formula": "Sc3InN", "space_group": "Pm-3m", "property": "vacancy", "of": {"defect": "Sc vacancy", "charge": 0}, "method": {"name": "r²SCAN supercell, relaxed in a fixed cell", "program": "dft", "known_error": "In 25 pure metals the vacancy's energy was 0.3 eV from the measured one on average and up to 1.1 eV off; no alloy or metallic compound was checked, and of magnetic compounds only two oxides, whose O vacancies were 0.3 and 0.9 eV too high."}, "notes": ["It is in a supercell of 50 atoms that repeats every 10.0 Å.", "In the compound the chemical potential of Sc is at most its element's, and wherever it is lower, the vacancy costs less by as much."], "values": {"formation_energy_with_its_atom_put_in_its_element_eV": 2.12, "the_same_with_no_atom_moved_eV": 2.68, "element_as": "hcp Sc (space group P6_3/mmc, ferromagnetic in r²SCAN, unlike the real metal; the moments lower it by about 40 meV per atom)", "change_of_net_moment_muB": 0.0}, "structure": {"cell": {"a": 4.455}, "sites": [["Sc", "3c", 0, 0.5, 0.5], ["In", "1a", 0, 0, 0], ["N", "1b", 0.5, 0.5, 0.5]], "relaxed_in": "r²SCAN", "starting_structure": "a measured one from the Crystallography Open Database"}, "ground_state": {"method": "r²SCAN", "program": "dft", "energy_above_hull_meV_per_atom": 0, "magnetic_order": "none"}, "notes_on_the_results": {"notes": ["Relaxing moves the nearest atoms: 2 N by 0.14 Å outwards on average.", "A learned potential (PET-OMat) gave DFT its first guess, and found no other low minimum by pushing the atoms around this vacancy."]}, "run_times": {"this_property": ["The learned potential PET-OMat, relaxations of a supercell with a vacancy (49 atoms, 1 defect position): 22 s on 16 vCPUs (AMD EPYC).", "r²SCAN relaxation in a fixed cell, 2 runs (3×3×3 k-mesh): 1.9 min (50 atoms, 4 steps) and 2.7 min (49 atoms, 5 steps) on 16 vCPUs (AMD EPYC).", "r²SCAN single point, 4 runs (49 atoms): from 25 s (3×3×3 k-mesh) to 4.4 min (180 k-points) on 16 vCPUs (AMD EPYC), summing to 7.6 min.", "r²SCAN single point, 2 runs (5 atoms): 8 s (270 k-points) and 40 s (1,800 k-points) on 4 vCPUs (AMD EPYC).", "Together these used 3.4 vCPU-hours.", "Its runs, timed or not, include those on the perfect crystal, but not any shared ones behind its element's energy."]}}